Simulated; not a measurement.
{"formula": "TiO2", "space_group": "P4_2/mnm", "property": "point defect", "of": {"defect": "interstitial Mg"}, "method": {"name": "DD-RSH-CAM supercell at one k-point, with the atoms relaxed from where r²SCAN left them after a search in PBEsol, and corrected for its size, with r²SCAN's changes of energy in a larger supercell of 192 atoms", "program": "VASP 6.6.1, with our DFT code for the band gap and the permittivities, and pydefect 0.10.1 for the correction", "known_error": "This sort of defect wasn't checked systematically, but donors' levels deeper than 0.1 eV were 0.4 eV from measured ones on average, and anion vacancies' 0.2 eV; those tests had no larger supercell and no relaxation in the hybrid. This method failed a later check on impurities of many sorts, though it would have passed without the cases in Ge. It missed 6 of 24 measured levels, and we allowed at most a fifth. With each missed one put at a band edge, it was off by 19% of the gap on average, and a guess of mid-gap by 28%. That leaves out 82 more, which it hadn't settled or hadn't been run for. Of the 17 in hosts other than Ge it missed 3, and was off by 14%, against that guess's 25%."}, "notes": ["Only its likeliest places were calculated, so a lower one may have been missed. Only the nearest neighbours are listed, so longer bonds may be left out.", "The remaining notes are on the crystal's structure and ground state.", "A real form can lie above another if it is made at high pressure or temperature. DFT can also misrank two forms, as r²SCAN puts rutile above anatase, and hcp Co above bcc.", "The gap in r²SCAN is typically 20 to 30% too narrow, by our tests."], "caution": "Some of these results are doubtful; see the notes after them.", "values": {"host_band_gap_eV": 4.07, "stable_charges": [2, 1, 0], "further_charges_may_be_stable": true, "transition_levels": [{"charges": "+2/+1", "above_valence_band_eV": 3.32, "below_conduction_band_eV": 0.75}, {"charges": "+1/0", "above_valence_band_eV": null, "below_conduction_band_eV": null}], "capture_of_a_carrier": {"charge_before": 1, "captures": "hole", "zero_phonon_line_eV": 3.32, "relaxation_energy_eV": 1.0, "mean_phonon_energy_meV": 86, "huang_rhys_factor": 11.6, "classical_barrier_to_nonradiative_capture_eV": 1.35, "emission_peak_if_radiative_eV": 2.32, "emission_width_at_300_K_eV": 0.71}}, "structure": {"cell": {"a": 4.597, "c": 2.954}, "sites": [["Ti", "2a", 0, 0, 0], ["O", "4f", 0.3046, 0.3046, 0]], "relaxed_in": "r²SCAN", "starting_structure": "a measured one from the Crystallography Open Database"}, "ground_state": {"method": "r²SCAN", "program": "our DFT code", "energy_above_hull_meV_per_atom": 14, "magnetic_order": "none"}, "notes_on_the_results": {"notes": ["Charges from +2 to 0 were calculated, in a supercell of 78 atoms whose images lie 9.7 Å apart. There, at one mean-value k-point, away from Γ, VASP relaxed eight defect structures with PBEsol, and then, with r²SCAN, the best at each charge that the defect held. A relaxation stops, often at its first step in the second functional, once it is predicted to gain under 4 meV more in the first or 8 meV in the second, and that gain is counted. One that runs out of steps may have up to 50 meV left. The size correction (after Kumagai and Oba) uses a static permittivity of over 200.", "VASP then relaxed the perfect cell and two of the defect's structures in DD-RSH-CAM, on the same lattice. The perfect cell's atoms moved by up to 0.01 Å, which gained 0.06 eV, and the defect's structures were given the same moves beforehand. The valence-band top is the perfect cell's highest level, moved by r²SCAN's step from its k-point to the true top. The gap of 4.07 eV is DD-RSH-CAM's by our DFT code on r²SCAN's structure, plus the 0.02 eV by which relaxing widened it at the cell's k-point. DD-RSH-CAM's share of exact exchange falls from 100% at short range to 14% at long range, which is the inverse of the crystal's electronic permittivity, and is half way between at 0.3 Å. Where a band edge is made of d levels whose shell isn't full, DD-RSH-CAM's gap can be far too wide: by 1 to 3 eV in the monoxides from MnO to NiO (Liu et al., 2020, J. Phys.: Condens. Matter 32, 015502). In our tests it is 0.7 eV too wide in TiO₂, whose shell is empty, and in LiCoO₂, whose cobalt has no moment, it is 6.5 eV where HSE06 gives 4.2.", "With r²SCAN, VASP also relaxed the states that are stable or nearly so in a larger supercell, of 192 atoms whose images lie 13.0 Å apart, and corrected them likewise. That changed their energies by +0.02 eV at +2 and +0.01 eV at +1. DD-RSH-CAM wasn't run in that cell, and its energies at those charges are given the same changes.", "As the Fermi level rises through the gap, the defect's charge goes from +2 to +1, then 0. (+2/+1) lies 3.32 eV above the valence-band top and 0.75 eV below the conduction-band bottom. (+1/0) isn't settled: at a charge of 0, a further electron may well be held like the one before it, but this method can't show by how much. It isn't known whether the defect can turn negative.", "Counting from the valence-band top, the study from r²SCAN's energies, in HSE06's gap of 3.4 eV, has (+2/+1) at 3.25 eV; (+1/0) not settled. That puts (+2/+1) 0.13 eV below HSE06's conduction-band bottom. That study's energy at a charge of +1 isn't plain r²SCAN's, whose self-interaction tends to spread a carrier. The trapped electron's energy is taken from its orbital, as calculated in the same structure without that carrier.", "At a charge of +2, it has 6 O at 1.86 to 2.08 Å. At a charge of +1, with one unpaired electron and 91% of the atoms' spin on one Ti, it has 6 O at 1.86 to 2.07 Å.", "The defect's own relaxation in DD-RSH-CAM gained 0.06 eV at +2 and 0.21 eV at +1.", "At a charge of +1 the defect can capture a hole from the valence-band top, which frees 3.32 eV. The atoms then move, by 1.2 amu^½ Å in mass-weighted distance, and give 1.00 eV to phonons, so the emission peaks at 2.32 eV. Of that relaxation, 0.27 eV is the correction for the cell's size, mostly for the ions' polarisation beyond it. The motion and its forces are only those within the cell. By the forces that set off that motion, the phonons' mean energy is 86 meV, and so the Huang–Rhys factor is 12. That makes the band 0.69 eV wide at half its height in the cold, and 0.71 eV at 300 K. The two states' parabolas cross 1.3 eV up, which is the classical barrier to capture without light. Any error in DD-RSH-CAM's gap passes into these energies. Stiff modes rule the phonons' mean energy, so the Huang–Rhys factor is a lower bound. This hybrid's light wasn't checked against measurement.", "The functionals r²SCAN, HSE06 and DD-RSH-CAM agree that this defect can turn positive (a donor level), and that it is stable at a charge of +2, +1 and 0. A level counts here however deep it is, and needn't dope the crystal. Further charges may be stable in each. The one level that can be compared is (+2/+1): r²SCAN, HSE06 and DD-RSH-CAM put it 96%, 95% and 82% of the way up their gaps, and differ by 14% of the gap. Levels that aren't settled in r²SCAN, HSE06 or DD-RSH-CAM are left out of this comparison, and the functionals may differ more on those. These results aren't independent: each hybrid starts from r²SCAN's structures and spins and tries no other charge, and r²SCAN takes HSE06's band edges.", "The remaining notes are on the crystal's structure and ground state.", "The crystal lies 14 meV per atom above another structure of this formula, a measured one (COD 7206075) in space group I4_1/amd."]}, "run_times": {"this_property": ["Our DFT code, r²SCAN DFPT permittivity and Born charges with their ground state (6 atoms, 216 k-points, further k-points of its own for the field's response): 11 s on 4 vCPUs (AMD EPYC).", "Our DFT code, RPA@r²SCAN dielectric matrix at one q-point with its ground state (6 atoms, 8 k-points, 560 empty bands, 150 eV screening cutoff): 6 s on 4 vCPUs (AMD EPYC).", "Our DFT code, DD-RSH-CAM single point (6 atoms, 200 k-points): 11 s on 16 vCPUs (AMD EPYC).", "Our DFT code, DD-RSH-CAM's screened stand-in single point with band energies (6 atoms, 200 k-points, bands at 3 k-points): 23 s on 16 vCPUs (AMD EPYC).", "Our DFT code, r²SCAN single point (6 atoms, 144 k-points): 5 s on 4 vCPUs (AMD EPYC).", "Our DFT code, HSE06 single point with band energies (6 atoms, 200 k-points, bands at 3 k-points): 17 s on 16 vCPUs (AMD EPYC).", "Our DFT code, r²SCAN single point with band energies (6 atoms, 490 k-points, bands at 4 k-points): 9 s on 4 vCPUs (Intel Xeon).", "Our DFT code, r²SCAN DFPT Γ-point phonons, permittivity and Born charges with their ground state (6 atoms, 216 k-points, further k-points of its own for the field's response): 23 s on 4 vCPUs (AMD EPYC).", "Our DFT code, r²SCAN DFPT Γ-point phonons with their ground state (6 atoms, 882 k-points): 14 s on 16 vCPUs (AMD EPYC).", "pydefect, finite-size charge corrections, 18 runs: 1 to 4 s each on 4 vCPUs (AMD EPYC), summing to 42 s.", "Its runs, timed or not, include those on the perfect crystal, and the semilocal search for the defect's structures."]}}